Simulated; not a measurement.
{"formula": "Li4AlRuO6", "space_group": "C2", "property": "effective masses", "method": {"name": "r²SCAN without spin–orbit coupling or phonons, as the bare bands' conductivity masses, averaged over each edge's carriers at 300 K", "program": "The DFT code and BoltzTraP2 26.3.1"}, "notes": ["A carrier's mass is the harmonic mean over directions.", "The distance to the next band is the least at one k-point, among the states within 0.1 eV of the edge.", "The masses are averaged over magnetic domains.", "The moments are held in their order, which a real crystal may have lost at 300 K. Another order, even of nearly the same energy, can halve or double a heavy mass.", "The remaining notes are on the crystal's structure and ground state.", "A non-collinear magnetic order, of which none was calculated, may be lower.", "r²SCAN can choose the wrong magnetic order, or give one to a crystal that really has none."], "caution": "Some of these results are doubtful; see the notes after them.", "values": {"electron_mass_mₑ": 6.5, "electron_masses_by_direction_mₑ": {"along b": 3.3, "along a": 11, "normal to the ab plane": 16}, "electron_density_of_states_mass_mₑ": 9.3, "effective_density_of_conduction_states_at_300_K_per_cm3": 7.1e+20, "distance_to_the_next_conduction_band_of_its_spin_eV": 0.06, "hole_mass_mₑ": 6.1, "hole_masses_by_direction_mₑ": {"along b": 4.1, "at 14° from c": 7.1, "at 14° from the normal to the bc plane": 9.2}, "hole_density_of_states_mass_mₑ": 5.5, "effective_density_of_valence_states_at_300_K_per_cm3": 3.2e+20, "distance_to_the_next_valence_band_of_its_spin_eV": 0.11}, "structure": {"cell": {"a": 4.993, "b": 8.633, "c": 5.037, "beta": 109.57}, "sites": [["Li", "2a", 0, 0, 0], ["Li", "2a", 0, 0.3192, 0], ["Li", "2a", 0, 0.6604, 0], ["Li", "2b", 0, 0.1593, 0.5], ["Al", "2b", 0, 0.8263, 0.5], ["Ru", "2b", 0, 0.4921, 0.5], ["O", "4c", 0.2204, 0.663, 0.7285], ["O", "4c", 0.2411, 0.8358, 0.2749], ["O", "4c", 0.2493, 0.98, 0.7255]], "relaxed_in": "r²SCAN", "starting_structure": "a calculated one from the Open Quantum Materials Database"}, "ground_state": {"method": "r²SCAN", "program": "dft", "energy_above_hull_meV_per_atom": 0, "magnetic_order": "antiferromagnetic"}, "notes_on_the_results": {"notes": ["The gap of these bands, 1.48 eV, is well under HSE06's, 2.83, so their edges may be other states than the real ones, or have other shapes.", "The magnetic cell is twice as large as the crystal's primitive cell. That folds the bands, so the next band can be the same one, brought from another wavevector.", "The remaining notes are on the crystal's structure and ground state.", "Without a U, the gap in r²SCAN of a compound with moments on an open d shell can be several times too narrow.", "The ground state leaves out spin–orbit coupling, which is strong on Ru, and can change or remove the moments, and with them the order and any gap."], "on_the_method": {"known_error": "We have no test on magnets or on bands as narrow as its electrons' and holes', whose masses depend strongly on the functional, and whose real carriers often hop as small polarons."}}, "run_times": {"this_property": ["r²SCAN single point with band energies, 4 runs (24 atoms, 256 k-points, spin-polarised): from 51 s (bands at 320 k-points) to 83 s (bands at 300 k-points) on 16 vCPUs, summing to 4.1 min.", "BoltzTraP2, band interpolation and Boltzmann transport (24 atoms, 12 bands, 401 irreducible k-points): 7 s on 4 vCPUs (AMD EPYC).", "Together these used 66 vCPU-minutes."]}}